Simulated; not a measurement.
{"compound": "Ga(iPr-guan)2(NMe2)", "formula": "C20H46GaN7", "g_per_mol": 454.4, "ligands_with_charges_guessed_from_their_bond_lengths": {"iPr-guan": "CC(C)N=C(N(C)C)[N-]C(C)C, bound by 2 N", "NMe2": "C[N-]C, bound by 1 N"}, "crystal": "The start is a measured structure (at 205 K, Kenney et al., 2005, doi:10.1021/ic048433g; COD 4300827). As it's used here, it's in P2_1/c and is made of molecules, with 4 C20H46GaN7 in a primitive cell.", "method": "Plane-wave PAW DFT in VASP 6.6.1, at 520 eV, without spin–orbit coupling. rev-vdW-DF2 relaxed the crystal, with its cell and in its starting symmetry unless a mode at Γ proved clearly unstable, and the free molecule. r²SCAN-D4, r²SCAN+rVV10 and, in all but the dearest crystals, PBE0-D4 are single points on those structures. The compound is taken to stay this crystal and to evaporate whole: melting, other crystal forms, the loss of a ligand and decomposition weren't calculated, so a value doesn't show that it can be sublimed. Each molecule is in a cube that keeps it over 9 Å from its images, with a dipole correction. The crystal's k-mesh is 2×1×1 for its energies, in a primitive cell of 9.2×15.9×17.4 Å, and repeats over at least 10.5 Å for its relaxation. PBE0's exact exchange is cut off at 7 Å in both phases. No larger or smaller molecule was tried in the vapour. Its vibrations weren't calculated, so it has no vapour pressure, and the crystal's stability is untested.", "known_errors": ["In a check against measurements, rev-vdW-DF2 met our marks for enthalpies and temperatures, but missed our mark for changes between like compounds. They're mostly halides, carbonyls, cyclopentadienyls and β-diketonates, with no amide or alkoxide. Some vibrations, single points and gases' shapes were redone after its first scores.", "On 69 measured crystals the enthalpy's mean error was 13% in rev-vdW-DF2, 13% in r²SCAN-D4, 19% in r²SCAN+rVV10 and 11% in PBE0-D4, with biases of +8%, +3%, +17% and +3%. Part of that is the measurements', as two of one compound differ by 13% on average, in the 39 that have several. In rev-vdW-DF2 the change between 92 like pairs was off by 14 kJ/mol (81% of its mean size), with the right sign in 40 of the 53 changes of 10 kJ/mol or more.", "On 29, the kelvins at which a measured pressure is reached were off by 8%, 12%, 8% and 12%, in that order of methods, and the pressures by a mean 1.0, 1.6, 1.0 and 1.7 powers of ten. For the 16 metal-organics, hypothetical packings included, log10 of the calculated pressure over the measured one averaged +1.2, +1.9, +0.1 and +2.4, and 9 M(acac)3's entropies of sublimation were 12 to 20% too high, which r²SCAN+rVV10's high enthalpies offset.", "Hypothetical packings were off by 24% in 25 enthalpies and 15% in 6 temperatures, in rev-vdW-DF2. The worst temperature, ZrBr4's, was off by -44%.", "A second DFT program, our DFT code, repeated 44 early crystals' static energies on the same structures. It differed by a mean 1.5% in r²SCAN+rVV10, but was always lower in rev-vdW-DF2: by 4 to 7% for compounds with carbon, and by up to 18% for halides.", "In small crystals, 680 eV (six tested) or finer grids (five) moved the static energies by 0.6% at most. Another 3 Å on the least vacuum and the mesh's least repeat (eleven) moved them by up to 0.3%, or 2% in SbI3. A larger cell for the vibrations moved six crystals' entropies by up to 1.6%, and their lowest optical modes by up to 7%, but in 39 whose first cell had forces of over 0.04 eV/Å it moved the entropy by up to 6%, and in 17 of those a low mode by 10 to 58%. ", "For a random 30 early molecules of over 35 atoms, a longer search of the gas's shapes, from another seed, gained at most 0.6 kJ/mol (0.3% of the static energy). "], "spin": {"net_unpaired_electrons": "0", "about": "No other spin of the crystal's own molecule was calculated."}, "sublimation": [{"change": "Ga(iPr-guan)2(NMe2), crystal → Ga(iPr-guan)2(NMe2), gas", "static_energy_kJ_per_mol": {"rev-vdW-DF2": 130.9, "r²SCAN-D4": 115.6, "r²SCAN+rVV10": 134.8, "PBE0-D4": 108.5, "range": "26.3 kJ/mol, 21% of their mean size"}, "enthalpy_at_298_K_kJ_per_mol_guessed_as_2RT_less": {"rev-vdW-DF2": 126.0, "r²SCAN-D4": 110.6, "r²SCAN+rVV10": 129.9, "PBE0-D4": 103.5, "range": "26.4 kJ/mol, 22% of their mean size"}}], "parts_of_the_first_static_energy_kJ_per_mol": {"parting_the_rigid_molecules_in_rev-vdW-DF2": 137.8, "their_relaxing_in_the_gas_in_rev-vdW-DF2": -6.8, "the_D4_term_of_r²SCAN-D4": 83.1, "the_D4_term_of_PBE0-D4": 124.8}, "in_rev-vdW-DF2": {"mean_bonds_Å": {"measured": {"Ga–N": 2.027}, "relaxed_crystal": {"Ga–N": 2.042}, "gas": {"Ga–N": 2.044}}, "crystal": {"density_g_per_cm3": 1.188, "short_contacts_between_molecules_Å": {"H···H": 2.15, "C···H": 2.89, "C···C": 3.63}, "space_group": "P2_1/c", "hall_symbol": "-P 2ybc", "cell_Å_and_degrees": [9.207, 15.917, 18.838, 90.0, 113.041, 90.0], "fractional_sites": "Ga 0.6065 0.6902 0.6761; N 0.9600 0.5382 0.7692; N 0.2872 0.6854 0.4666; N 0.5958 0.7736 0.7445; N 0.7061 0.5909 0.7571; N 0.8242 0.6540 0.6881; N 0.4180 0.6352 0.5963; N 0.5111 0.7527 0.5640; C 0.8340 0.5931 0.7403; C 0.4024 0.6924 0.5402; C 0.1232 0.5656 0.7950; C 0.9391 0.4539 0.7929; C 0.3118 0.7171 0.4001; C 0.1252 0.6631 0.4524; C 0.4583 0.8235 0.7330; C 0.7396 0.8112 0.7970; C 0.5500 0.5889 0.8352; C 0.8440 0.6055 0.9009; C 0.8040 0.6386 0.5536; C 0.0112 0.7314 0.6479; C 0.2497 0.5235 0.6149; C 0.5018 0.4857 0.6009; C 0.3245 0.8750 0.5271; C 0.6201 0.8935 0.5834; C 0.7088 0.5654 0.8325; C 0.9130 0.6513 0.6384; C 0.3642 0.5480 0.5776; C 0.4830 0.8382 0.5327; H 0.1289 0.6314 0.7793; H 0.1892 0.5266 0.7693; H 0.1827 0.5600 0.8585; H 0.8159 0.4339 0.7624; H 0.9711 0.4482 0.8560; H 0.0159 0.4106 0.7774; H 0.2592 0.7800 0.3817; H 0.2564 0.6733 0.3514; H 0.4386 0.7201 0.4124; H 0.0842 0.6085 0.4131; H 0.0459 0.7166 0.4255; H 0.1147 0.6483 0.5070; H 0.3511 0.7933 0.6912; H 0.4648 0.8885 0.7117; H 0.4410 0.8318 0.7878; H 0.7403 0.8189 0.8560; H 0.7608 0.8755 0.7787; H 0.8421 0.7721 0.8020; H 0.4528 0.5569 0.7888; H 0.5311 0.6573 0.8272; H 0.5465 0.5701 0.8908; H 0.8434 0.5817 0.9559; H 0.8297 0.6743 0.8999; H 0.9604 0.5912 0.9001; H 0.7364 0.5799 0.5464; H 0.8728 0.6348 0.5172; H 0.7194 0.6909 0.5332; H 0.0899 0.7423 0.7086; H 0.9322 0.7861 0.6280; H 0.0847 0.7282 0.6136; H 0.1499 0.5675 0.5992; H 0.3112 0.5241 0.6782; H 0.2027 0.4598 0.5973; H 0.4566 0.4216 0.5837; H 0.5684 0.4873 0.6637; H 0.5831 0.5009 0.5727; H 0.2236 0.8375 0.4890; H 0.3096 0.9397 0.5043; H 0.3192 0.8772 0.5845; H 0.7325 0.8703 0.5831; H 0.6288 0.8934 0.6434; H 0.6033 0.9588 0.5622; H 0.7211 0.4963 0.8393; H 0.9934 0.5967 0.6559; H 0.3012 0.5439 0.5143; H 0.4837 0.8393 0.4740"}, "gas": {"Ga(iPr-guan)2(NMe2)": {"search": "The learned potential OrbMol-v2 relaxed 40 shaken starts, with any groups turned, and no other isomer tried. DFT relaxed the shape that it has in the crystal's start, and the potential's lowest. They ended within 0.3 kJ/mol.", "ligand_atoms_at_bonding_distance": "Ga has 5 N", "dipole_D": 3.51, "structure_Å": "Ga 0.392 0.085 0.294; N 0.873 -2.163 -2.834; N -2.810 1.702 1.794; N 1.913 0.512 1.305; N 0.702 -1.903 -0.444; N 0.618 -0.057 -1.701; N -1.383 -0.119 1.192; N -0.733 1.939 0.584; C 0.753 -1.402 -1.681; C -1.662 1.212 1.196; C 1.800 -1.820 -3.897; C 0.320 -3.501 -2.887; C -3.457 2.907 1.320; C -3.255 1.209 3.086; C 1.898 0.464 2.745; C 3.238 0.399 0.749; C 1.614 -3.056 1.496; C 2.841 -3.210 -0.670; C -1.186 1.330 -2.694; C 1.244 1.751 -3.242; C -2.063 -2.450 1.647; C -2.895 -1.254 -0.412; C -0.188 3.493 2.467; C 0.821 3.760 0.179; C 1.450 -3.094 -0.027; C 0.194 0.692 -2.887; C -2.467 -1.104 1.053; C -0.419 3.323 0.959; H 2.289 -0.866 -3.675; H 1.294 -1.746 -4.876; H 2.587 -2.596 -3.980; H -0.464 -3.606 -2.126; H 1.080 -4.292 -2.727; H -0.132 -3.665 -3.880; H -3.184 3.807 1.908; H -4.551 2.777 1.391; H -3.198 3.076 0.268; H -4.296 0.841 3.049; H -3.209 2.021 3.838; H -2.597 0.396 3.417; H 0.866 0.521 3.128; H 2.470 1.310 3.190; H 2.353 -0.468 3.160; H 3.774 -0.530 1.063; H 3.884 1.248 1.068; H 3.199 0.407 -0.353; H 0.650 -2.931 2.006; H 2.261 -2.214 1.783; H 2.078 -3.989 1.852; H 3.380 -4.072 -0.245; H 3.427 -2.302 -0.459; H 2.800 -3.346 -1.759; H -1.952 0.556 -2.542; H -1.462 1.918 -3.585; H -1.188 1.988 -1.812; H 2.227 1.293 -3.433; H 1.366 2.457 -2.408; H 0.945 2.318 -4.138; H -1.707 -2.332 2.682; H -1.257 -2.899 1.050; H -2.920 -3.141 1.649; H -3.716 -1.983 -0.509; H -2.044 -1.604 -1.020; H -3.240 -0.290 -0.817; H -1.058 3.162 3.055; H 0.002 4.551 2.708; H 0.685 2.903 2.783; H 0.624 3.748 -0.902; H 1.655 3.073 0.394; H 1.116 4.783 0.462; H 0.875 -4.012 -0.278; H 0.108 -0.017 -3.729; H -3.346 -0.738 1.612; H -1.247 3.998 0.663"}}}, "run_times": ["r²SCAN single point on a molecule, to choose its spin, in VASP (74 atoms): 60 s on 32 vCPUs (AMD EPYC).", "rev-vdW-DF2 relaxation of a crystal and its cell in VASP (296 atoms): 4,044 s on 32 vCPUs (AMD EPYC).", "single points on a crystal, up to r²SCAN+rVV10, in VASP (296 atoms): 969 s on 32 vCPUs (AMD EPYC).", "single points on a crystal, up to PBE0, in VASP (296 atoms): 5,051 s on 32 vCPUs (AMD EPYC).", "rev-vdW-DF2 single point on a molecule in its crystal's shape, in VASP (74 atoms): 143 s on 32 vCPUs (AMD EPYC).", "a search of a molecule's shapes, with the learned potential OrbMol-v2 (74 atoms): 352 s on 8 vCPUs (AMD EPYC).", "rev-vdW-DF2 relaxation of a molecule in VASP, 2 runs (74 atoms): 682 to 2,320 s each on 32 vCPUs (AMD EPYC).", "single points on a molecule, up to r²SCAN+rVV10, in VASP (74 atoms): 1,193 s on 32 vCPUs (AMD EPYC).", "single points on a molecule, up to PBE0, in VASP (74 atoms): 404 s on 32 vCPUs (AMD EPYC)."]}